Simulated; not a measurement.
{"formula": "BP", "space_group": "F-43m", "property": "relaxed structure and ground state", "method": {"name": "PBEsol", "program": "VASP 6.6.1", "in_general": "The crystal is relaxed with density functional theory in VASP, a plane-wave PAW code, using PBEsol, a GGA functional, with spin. DFT starts from a learned potential's guess (PET-MAD or PET-OMat) where that lies near the starting structure, and from the starting structure too where the guess goes far. A few collinear magnetic orders are tried wherever a moment survives, and the relaxation keeps the starting symmetry unless such an order lowers it. All this is at 0 K, for perfectly ordered crystals, without zero-point energy, spin–orbit coupling, a Hubbard U or long-range dispersion forces. VASP gives the energies, forces and stresses, and our own optimiser moves the atoms and the cell, with the stress corrected for the finite cutoff."}, "structure": {"cell": {"a": 4.521}, "sites": [["B", "4a", 0, 0, 0], ["P", "4c", 0.25, 0.25, 0.25]], "relaxed_in": "PBEsol", "starting_structure": "a measured one from the Crystallography Open Database", "before_relaxation": {"space_group": "F-43m", "cell": {"a": 4.55}, "sites": [["B", "4a", 0, 0, 0], ["P", "4c", 0.25, 0.25, 0.25]]}}, "values": {"volume_Å3_per_atom": 11.55, "density_g_per_cm3": 3.0, "formation_energy_eV_per_atom": -0.44, "band_gap_eV": 1.11, "least_direct_gap_eV": 3.38, "magnetic_order": "none"}, "measured": ["Measured at an unlisted temperature: a = 4.538 Å (Wyckoff, Crystal Structures, volume 1, 1963; COD 9008835). The relaxed volume is 1.1% smaller.", "The calculation began from the structure of COD 1541726 (Nature (London) 179, 1075, 1957)."], "notes_on_the_results": {"notes": ["Relaxed BP: space group F-43m, 2 atoms in the primitive cell, 11.55 Å³ per atom, 3.00 g/cm³", "Neighbours: B has 4 P at 1.96 Å. P has 4 B at 1.96 Å.", "Formation energy: −0.440 eV per atom, from α-rhombohedral B (space group R-3m) and black P (space group Cmce; measured enthalpies start from red P or else from white P, which lies higher).", "Magnetism: no moments survive from a start with parallel spins.", "Band gap (PBEsol): 1.11 eV, indirect, from Γ to a point near k = (0.85, 0, 0). The least direct gap is 3.38 eV, at Γ. Here k is in the reciprocal axes of the conventional cell."]}, "run_times": {"this_calculation": ["VASP, PBEsol single point, 2 runs (2 atoms): 3 s (6×6×6 k-mesh, spin-polarised, light settings) and 4 s (10×10×10 k-mesh) on 16 vCPUs (AMD EPYC).", "The learned potential PET-OMat, finite-difference Hessian to precondition DFT's relaxation (2 atoms): 8 s on 4 vCPUs (AMD EPYC).", "VASP, PBEsol relaxation (2 atoms, 6×6×6 k-mesh, 3 steps): 6 s on 16 vCPUs (AMD EPYC).", "VASP, PBEsol single point with band energies (2 atoms, 7×7×7 k-mesh, bands at 116 k-points): 9 s on 16 vCPUs (AMD EPYC).", "Together these used 6.4 vCPU-minutes."]}}